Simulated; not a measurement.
{"property": "XPS core-level shifts at a defect", "host": "α-Al₂O₃", "formula": "Al2O3", "space_group": "R-3c", "defect": "N on a site of O next to Si on a site of Al", "symbol": "N_O–Si_Al(0)", "charge": 0, "series": ["Core-level shifts of N in α-Al₂O₃", "Core-level shifts of Si in α-Al₂O₃", "Core-level shifts of the host's atoms around a guest on a site of O next to Si on a site of Al in α-Al₂O₃"], "method": "Every value is calculated by DFT, and not measured, in the plane-wave PAW program VASP 6.6.1. The cell has 190 sites, on a lattice from r²SCAN in our DFT code, with one mean-value k-point, a cutoff of 410 eV and the PAW files Al_GW, N, O and Si_GW. The start is the lowest state of this charge in an earlier search of many sites, shapes and spins, in r²SCAN and HSE06. Its relaxation is in the meta-GGA r²SCAN, as a closed shell. That state's bonds, charges and core levels are used to choose at most three atoms, within 5.5 Å of the defect. On that structure, r²SCAN, the screened hybrid HSE06 and the GGA PBEsol give each one's binding energy as the difference of two total energies (ΔSCF), without and with a whole core hole. Its electron leaves the cell, the valence electrons relax, and the atoms and the other core electrons are held. The hole has no spin, and there is no spin–orbit coupling. Such an energy holds a constant of the PAW file, so only its shift is given, from a reference in the same supercell. Our own code aligns each cell with the perfect one by its far atoms' core levels, and takes out the potential of a charged defect's images, as Kumagai and Oba's point charges (Phys. Rev. B 89, 195205) in the crystal's calculated static permittivity. Bader charges are from critic2, with the smooth valence density summed in the whole density's basins, so they can differ from all-electron ones. The warm-ups start from neutral atoms' density, which in a charged cell draws a harmless warning from VASP's mixer (BRMIX).", "definitions": "A positive shift is to a higher binding energy. It's that between two peaks of one sample, with one Fermi level, in the limit of few defects. A defect that moves the Fermi level also moves all the peaks together, which isn't counted. A charged defect's own potential is counted, with no screening by free carriers or by a nearby defect of the other sign. The initial-state part is from the Kohn–Sham core level in the ground state, and the screening part is the rest, which is negative where the electrons screen the hole better than at the reference. The final state is the one that an SCF with a closed shell reached, and there are no satellites, widths or intensities. Few atoms lie beside a dilute defect, so a shift doesn't show that its peak could be seen. A small v is a vacancy.", "lab_check": "This method missed its lab check, whose mark was a mean miss of 25%. On 36 shifts of a host's atom with one or two known bonds changed, r²SCAN's mean miss was 0.63 eV, or 56% of the measured shifts' mean size (59% in HSE06 and 52% in PBEsol). Of the 34 that were measured at 0.3 eV or more, it gave 33 the right sign and 1 almost no shift, but it gave the smaller shift of Si–H in silicon the wrong sign. All are lines of O, C, Si, Ge or As, so no metal's line was checked, and none was measured at a lone defect in a bulk crystal. They are of the same bond at a surface, at an interface or in a film, where its strain, screening and charge differ. Our shift was too large in 13 of the 14 where our defect was charged (mostly O–H), and too small in 15 of the 22 where it was neutral. On 6 shifts between two forms of a guest, mostly in heavily doped or implanted samples, r²SCAN's mean miss was 2.55 eV (89%), with every sign right. Most of that miss is from two shifts in SiO₂ between forms of opposite charge, which it made about 2.5 times too large.", "known_error": "In our tests in r²SCAN, a cell about twice as large moved 35 shifts at 16 charged defects by a mean 0.02 eV (1.5% of their mean size) and at most 0.08, and 12 shifts at 6 neutral ones by a mean 0.04 eV (6%) and at most 0.15, at a deep defect in silicon. A cutoff of 600 eV with harder PAW files for the light elements moved 20 shifts by a mean 0.01 eV (0.7%). Like atoms' core levels in the perfect cells differ by up to 0.04 eV, and mostly by under 0.01, so a shift of under 0.1 eV means little. Searching 61 defects again, with three times the random moves, found a lower state at 7 of their 183 stable charges (4%).", "notes": ["In our tests on a few gas molecules, the frozen core of this PAW file for Si made Si 2p shifts about 10% larger than all-electron ΔSCF's in PySCF with bonds to F or Cl, and about 20% with bonds to O."], "lines": [{"line": "N 1s", "atom": "N1", "which": "the defect's own N", "neighbours_in_r²SCAN": "1 Si at 1.72 Å and 3 Al at 1.86 to 1.96 Å", "Bader_charge_in_r²SCAN_e": -2.3, "against": "the line of N_O(-1) in the same crystal", "shift_eV": {"r²SCAN": 1.24, "HSE06": 1.24, "PBEsol": 1.19}, "agreement_between_methods": "The three methods agree on the sign. They span 0.05 eV, or 4% of their mean size.", "parts_in_r²SCAN_eV": {"initial_state": 1.26, "screening": -0.02}, "alignment_and_images_included_in_r²SCAN_eV": 0.36, "reference_sites_in_r²SCAN": [{"neighbours": "4 Al at 1.82 to 1.89 Å", "Bader_charge_e": -2.32}]}, {"line": "Si 2p", "atom": "Si2", "which": "the defect's own Si", "neighbours_in_r²SCAN": "1 N at 1.72 Å and 5 O at 1.79 to 1.97 Å", "Bader_charge_in_r²SCAN_e": 3.16, "against": "the line of Si_Al(+1) in the same crystal", "shift_eV": {"r²SCAN": -1.14, "HSE06": -1.1, "PBEsol": -1.08}, "agreement_between_methods": "The three methods agree on the sign. They span 0.06 eV, or 5% of their mean size.", "parts_in_r²SCAN_eV": {"initial_state": -1.04, "screening": -0.1}, "alignment_and_images_included_in_r²SCAN_eV": -0.34, "reference_sites_in_r²SCAN": [{"neighbours": "6 O at 1.76 to 1.87 Å", "Bader_charge_e": 3.21}]}, {"line": "O 1s", "atom": "O4", "which": "the O whose bonds the defect changes most, or one of several such, which is on or near a site of its own, 1.8 Å from the nearest part of the defect", "neighbours_in_r²SCAN": "1 Si at 1.79 Å and 3 Al at 1.91 to 2.05 Å", "Bader_charge_in_r²SCAN_e": -1.67, "against": "the line of O in the perfect crystal", "shift_eV": {"r²SCAN": 0.37, "HSE06": 0.37, "PBEsol": 0.35}, "agreement_between_methods": "The three methods agree on the sign. They span 0.02 eV, or 6% of their mean size.", "parts_in_r²SCAN_eV": {"initial_state": 0.52, "screening": -0.15}, "alignment_and_images_included_in_r²SCAN_eV": 0.01, "reference_sites_in_r²SCAN": [{"neighbours": "4 Al at 1.86 to 1.97 Å", "Bader_charge_e": -1.67}]}], "structure_in_r²SCAN": {"shape": "One N lies on a 4-fold site of O, with 1 Si at 1.72 Å and 3 Al at 1.86 to 1.96 Å. One Si lies on a 6-fold site of Al, with 1 N at 1.72 Å and 5 O at 1.79 to 1.97 Å. Those two atoms are 1.72 Å apart.", "largest_force_eV_per_Å": 0.02, "triplet_above_the_closed_shell_at_this_structure_and_k_point_eV": 6.73, "nearest_and_most_shifted_atoms": {"columns": "atom, x, y and z (Å from the defect's middle), Bader charge (e), and initial-state shift (eV; Al 2p, N 1s, O 1s and Si 2p) from its own site in the perfect crystal, or for one of the defect's own atoms from its reference", "rows": ["N1 0.762 0.054 -0.394 -2.30 +1.26", "Si2 -0.762 -0.054 0.394 +3.16 -1.04", "O3 -1.544 -1.469 -0.376 -1.67 +0.50", "O4 -1.704 1.259 -0.378 -1.67 +0.52", "Al5 1.536 -1.413 -1.231 +2.49 -0.50", "O6 -0.137 1.183 1.736 -1.67 +0.28", "Al7 1.548 1.284 0.869 +2.50 -0.42", "O8 -0.121 -1.302 1.725 -1.67 +0.37", "Al9 1.525 1.274 -1.724 +2.50 -0.40", "O10 -2.244 -0.071 1.699 -1.66 +0.37", "O11 0.826 2.619 -0.431 -1.68 -0.27", "O12 3.033 1.314 -0.423 -1.68 -0.19", "Al13 -0.828 -0.058 3.081 +2.51 +0.07", "O14 2.289 -0.182 -2.606 -1.68 -0.19", "O15 -0.108 1.441 -2.616 -1.68 -0.10", "O16 0.086 -1.456 -2.617 -1.68 -0.12"]}, "references": {"N_O(-1)": "One N lies on a 4-fold site of O, with 4 Al at 1.82 to 1.89 Å.", "Si_Al(+1)": "One Si lies on a 6-fold site of Al, with 6 O at 1.76 to 1.87 Å."}, "primitive_cell_Å": ["-4.7596 0.0000 0.0000", "2.3798 -4.1219 0.0000", "-2.3798 1.3740 4.3321"], "supercell_matrix": [[-2, -3, -1], [0, 2, -1], [3, 0, -1]], "nearest_image_Å": 12.7}, "run_times": ["r²SCAN relaxation in VASP, with core levels and a triplet's single point, 3 runs (190 atoms): 410 to 639 s each on 16 vCPUs (AMD EPYC).", "r²SCAN relaxation of the perfect cell in VASP, with core levels and Bader charges (190 atoms): 284 s on 16 vCPUs (AMD EPYC).", "r²SCAN single point in VASP, and its Bader charges in critic2, 4 runs (190 atoms): 181 to 346 s each on 16 vCPUs (AMD EPYC, Intel Xeon).", "r²SCAN single points without a core hole and with each, in VASP, from a semilocal warm-up, 4 runs (190 atoms): 301 to 703 s each on 16 vCPUs (AMD EPYC, Intel Xeon).", "HSE06 single point without a core hole, in VASP, from a semilocal warm-up, 4 runs (190 atoms): 892 to 1,429 s each on 16 vCPUs (AMD EPYC, Intel Xeon).", "HSE06 single point with a core hole, in VASP, from a semilocal warm-up, 6 runs (190 atoms): 925 to 1,326 s each on 16 vCPUs (AMD EPYC, Intel Xeon).", "PBEsol single points without a core hole and with each, in VASP, from a semilocal warm-up, 4 runs (190 atoms): 247 to 544 s each on 16 vCPUs (AMD EPYC).", "PBEsol single point without a core hole, in VASP, from a semilocal warm-up (190 atoms): 63 s on 16 vCPUs (Intel Xeon)."]}